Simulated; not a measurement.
{"formula": "Ca3Fe2Ge3O12", "space_group": "Ia-3d", "property": "magnetocrystalline anisotropy and orbital moments", "method": {"name": "r²SCAN with spin–orbit coupling, by second variation with a local stand-in for r²SCAN's exchange–correlation kernel in the spins' response", "program": "dft", "known_error": "We haven't tested its orbital moments against measurements."}, "notes": ["In the calculated order, spins are opposed in half of the Fe–Fe pairs at 5.34 Å and in all at 6.17 Å. The real crystal's pattern can be another.", "The crystal and its order are cubic, so to second order in the coupling no direction is favoured. The fourth-order constant that is left isn't calculated.", "Orbital moments are means over a site's atoms, within atomic spheres, in second variation, and positive where parallel to the atom's spin.", "The finest k-mesh has 8 points, with 955 empty bands and a smearing of 0.05 eV.", "The remaining notes are on the crystal's structure and ground state.", "In our tests on oxides, the gap in r²SCAN with a U missed measured ones by 0.5 eV on average, and was about as often too wide as too narrow.", "r²SCAN+U can choose the wrong magnetic order, or give one to a crystal that really has none."], "structure": {"cell": {"a": 12.339}, "sites": [["Ca", "24c", 0.125, 0, 0.25], ["Fe", "16a", 0, 0, 0], ["Ge", "24d", 0.375, 0, 0.25], ["O", "96h", 0.0341, 0.9485, 0.8477]], "relaxed_in": "r²SCAN+U (U = 2.5 eV on Fe)", "starting_structure": "a measured one from the Crystallography Open Database"}, "values": {"anisotropy_constant_MJ_per_m3": null, "orbital_moments_μB": {"spins along a": {"Fe": 0.011}}}, "ground_state": {"method": "r²SCAN+U", "program": "dft", "energy_above_hull_meV_per_atom": 0, "magnetic_order": "antiferromagnetic"}, "notes_on_the_results": {"notes": ["Spin–orbit coupling is added to the collinear state by second variation. In r²SCAN the spin moments within atomic spheres are Fe ±3.98, O ±0.09 μB. This calculation leaves out the U, so its moments and gap differ from the ground state's. Without spin–orbit coupling, and on a rough k-mesh, the gap is about 1.9 eV."]}, "run_times": {"this_property": ["r²SCAN single point with force-theorem magnetic anisotropy (160 atoms, 2×2×2 k-mesh, spin-polarised): 35 min on 16 vCPUs (AMD EPYC)."]}}